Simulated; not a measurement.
{"formula": "Sr2FeSnO6", "space_group": "P4/mmm", "property": "orbital make-up of the electronic states", "method": {"name": "r²SCAN+U (U = 2.5 eV on Fe), with Löwdin's projections of the states", "program": "our DFT code", "known_error": "In our tests on eleven compounds of Cr to Ni, VASP's U, which acts on other orbitals than our DFT code's, gave the d states 1 to 9 points more of the valence edge, in one made the lowest empty state another band's, and moved the d states' centre up by up to 0.4 eV and the anion's p down by up to 0.6 in the five where those were compared, while another choice of orbitals often changes a share by 10 to 60% of itself."}, "notes": ["Our DFT code projects the states on free atoms' orbitals, made orthogonal by Löwdin's method, and our own script averages over energy, so counts and shares are approximate.", "A shell's centre is the mean energy of the middle 80% of its filled states, over all its element's atoms, and its marks are the means around their 10% and 90% points. Its count includes its share of the bonds, so a formally empty shell has one too.", "What a shell has below the lowest energy that is counted, as in the 2s bands of N, O and F, is left out, so its count can be short.", "Energies are from the Fermi level, and states are counted down to −12 eV, or −17 for Sn 5s. A shell may have gaps between its marks, so its centre is a mean and needn't be a level. Weight in a distant band can pull a mark far out, and the centre too.", "The U lowers the filled states of the shell that it acts on and raises the empty ones, so these figures depend on its size.", "Densities of states are of both spins, and are converged to about 5%, except beside narrow peaks and in dips. Those at the Fermi level are averaged over about 0.1 eV, so beside a steep edge they take in its tail.", "The rest of the states lies in shells that aren't named, such as most elements' outer s, or in no orbital, as between the atoms. Most metals' empty p shells aren't projected on, so their neighbours' counts and shares take in part of that weight.", "The empty d shell of Sr is projected on for the shares, and not for the counts.", "The d shell of Sr is wide enough to take in part of the neighbours' states, so its weight at the Fermi level can be too high.", "These states are calculated without spin–orbit coupling, which would split Sn 5p.", "The remaining notes are on the crystal's structure and ground state.", "r²SCAN+U can choose the wrong magnetic order, or give one to a crystal that really has none."], "caution": "The crystal's structure or ground state is in some doubt; see the notes after the results.", "values": {"filled_shells": {"Fe 3d": {"electrons_per_atom": 5.6, "centre_eV": -5.91, "lower_mark_eV": -7.0, "upper_mark_eV": -2.3}, "Sn 5s": {"electrons_per_atom": 0.5, "centre_eV": -7.38, "lower_mark_eV": -8.4, "upper_mark_eV": -4.1}, "Sn 5p": {"electrons_per_atom": 0.9, "centre_eV": -4.58, "lower_mark_eV": -6.5, "upper_mark_eV": -1.9}, "O 2p": {"electrons_per_atom": 5.2, "centre_eV": -2.42, "lower_mark_eV": -5.4, "upper_mark_eV": -0.8}}, "states_at_the_fermi_level_per_eV_per_atom": 0.14, "mean_states_per_eV_per_atom_in_ranges_from_the_fermi_level": {"−1.5 to 0 eV": 0.69, "−0.3 to 0 eV": 0.18, "0 to 0.3 eV": 0.1, "0 to 1.5 eV": 0.067}, "shares_at_the_fermi_level_percent": {"O 2p": 73, "Fe 3d": 19, "Sn 5p": 2, "Sn 5s": 1, "the rest": 5}, "states_at_the_fermi_level_per_eV_per_atom_of_its_element": {"Sr 4d": 0.002, "Fe 3d": 0.27, "Sn 5s": 0.009, "Sn 5p": 0.026, "O 2p": 0.17}}, "structure": {"cell": {"a": 5.595, "c": 3.982}, "sites": [["Sr", "2e", 0, 0.5, 0.5], ["Fe", "1a", 0, 0, 0], ["Sn", "1c", 0.5, 0.5, 0], ["O", "1b", 0, 0, 0.5], ["O", "1d", 0.5, 0.5, 0.5], ["O", "4j", 0.2433, 0.2433, 0]], "relaxed_in": "r²SCAN+U (U = 2.5 eV on Fe)", "starting_structure": "a calculated one from the Alexandria database"}, "ground_state": {"method": "r²SCAN+U", "program": "our DFT code", "energy_above_hull_meV_per_atom": 60, "magnetic_order": "ferromagnetic"}, "notes_on_the_results": {"notes": ["Within 1.5 eV of the Fermi level the density of states, per eV and atom and averaged over about 0.1 eV, is highest (1.27) at −1.45 eV. It stays above half of that from −1.83 to −0.58 eV, which reaches beyond those 1.5 eV. Within 1.5 eV of the Fermi level it is lowest (0.004) at the upper end of that range.", "The remaining notes are on the crystal's structure and ground state.", "Another structure of this formula, one from the Materials Project in space group Cmmm, lies 19 meV per atom below the crystal.", "The Fe ions lie on a symmetry axis and, by a rough count from the net moment, may have their d level partly filled, and no run started from a Jahn–Teller distortion that alternates from ion to ion. So r²SCAN+U could have missed a gap that needs such a distortion, or an order of the orbitals or charges.", "The electrons with a U may settle in several states, and this is the lowest that a search found in this cell.", "The crystal comes out as a metal with its U, which suits insulators: a U favours moments, and an order of charges or orbitals that would open a gap can be missed."]}, "run_times": {"this_property": ["Our DFT code, r²SCAN+U single point with density of states, 2 runs (10 atoms, 441 k-points, 2,448-point k-mesh for the density of states, spin-polarised): 32 to 33 s each on 16 vCPUs (AMD EPYC).", "Of these, the runs added for the analysis of the shells (methods run: r²SCAN+U) used 8.8 vCPU-minutes.", "Of these, the runs added for the analysis of the Fermi level (methods run: r²SCAN+U) used 8.5 vCPU-minutes.", "A calculation may also rest on runs that weren't added for it."]}}